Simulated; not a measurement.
{"fragment": "H", "formula": "H", "covered_by": "Ti*, 25 in the cell, or 17.9 a nm²", "face": "Al₃Ti(110)", "about": "Part of a network of reactions for the thermal atomic layer deposition of Al3Ti on itself. The slab was cut from the crystal at rev-vdW-DF2's lattice (a = 3.833, c = 8.610 Å), and is 8.1 Å thick, with its lowest 57% of atoms held and Al outermost. In rev-vdW-DF2 it had the lowest surface energy of 23 endings of 9 low-index faces that aren't polar, each in its smallest cell, at chemical potentials midway between those of the film's equilibria with its two neighbouring solids. In rev-vdW-DF2's tests of this slab with Cl, CO and an adatom, a finer k-mesh than the energies' moved an energy of adsorption by up to 0.03 eV (1.9%), a wider cell (where the site was the same) by 0.007 eV (0.5%), and more held layers by 0.07 eV (4.5%), where the percentages are of those energies' mean size.", "method": "Plane-wave PAW DFT in our DFT code. rev-vdW-DF2 made the structures and vibrations, from starts that learned potentials proposed, and r²SCAN+rVV10, optB88-vdW and RPBE are single points on those structures. optB88-vdW is close kin to rev-vdW-DF2, so their agreement shows little. RPBE has no dispersion, so it binds large fragments too weakly, to the slab and to each other. A star marks what is adsorbed. Energies are electronic, with no zero-point energy unless they say so. PET-MAD ran with D3 dispersion. The slab is Al66Ti18, with its lowest 48 atoms held, in a cell of 1.40 nm² by 25 Å, with a dipole correction. Its k-mesh is 2×2 shifted for structures and 3×3 shifted for energies, which are extrapolated from a Gaussian smearing of 0.2 eV. Each energy had a search for lower electronic states. rev-vdW-DF2's also tested for a magnet, and the other methods have spin only where it found one. But r²SCAN+rVV10, which favours magnets, was tried with spin on this layer in any case. In a bond or a structure the slab's atoms are marked (s) and the layer's (l), and z is from the slab's highest atom under the layer alone. Atoms count as bonded within 1.22 times the sum of their covalent radii plus 0.1 Å, and hollows of different stacking aren't told apart. Wavenumbers are with the slab held still, so by the reduced mass the stretch of a bond to one of its atoms is too low, by up to about half where that atom is much the lighter. The layer is held still too, so the stretch of a heavy atom's bond to one of its light atoms can be several times too low. The layer serves as the surface. Its atoms stay near their places in the lowest arrangement found in which all touch the slab, and none of the slab's moves by over about 1.8 Å. Each energy is taken against that layer alone. Whatever the equation names is added to the whole layer. Whether such a layer would form, or last at a process's temperature, isn't tested here.", "the_layer_alone_in_rev-vdW-DF2": {"copies_by_their_bonds": {"Ti to 1 Al": 11, "Ti to 4 Al and 1 Ti": 6, "Ti to 5 Al": 6, "Ti to 2 Al": 2}, "contacts_of_bonding_length_between_copies": {"Ti–Ti": 77}, "it_rebuilds_the_face": "It moves atoms of the slab by up to about 1.1 Å."}, "known_errors": ["Against 9 binding energies of H, O and small molecules on Ru, Rh and Ir, derived from measurements, the mean absolute error was 0.33 eV (29% of the mean size) in rev-vdW-DF2, 0.49 (43%) in r²SCAN+rVV10, 0.33 (29%) in optB88-vdW and 0.29 (25%) in RPBE. In rev-vdW-DF2, all of them were too strong. RPBE's error is mostly that of NH₃ and two alkanes, which it binds too weakly or not at all. In rev-vdW-DF2, 7 differences between them of over 0.2 eV (0.61 on average) were 25% off, and 100% had the right sign. So rev-vdW-DF2 missed our pass mark (0.2 eV and 25%, with differences under 50% off and 85% right in sign). Trends between faces are barely tested. No measured case had a halogen, a precursor or a large ligand, or was on Mo or a compound.", "That check is of clean faces. Among spectators only two values were checked, water's binding among O on Ru and CO's barrier to burning among O on Rh (with 0.44 of a layer, against the measured 0.5), and the mean absolute error was 0.18 eV (20% of the mean size) in rev-vdW-DF2, 0.33 (37%) in r²SCAN+rVV10, 0.18 (21%) in optB88-vdW and 0.27 (30%) in RPBE. These are too few for a pass.", "A lower arrangement may exist. A fragment that is no step's reactant has seldom had such a start.", "Of 161 random states and tops on covered faces, a search twice as long from another seed found one lower by over 0.1 eV for 29 (18%), by 1.12 eV at most, and only a higher one for 25. It found one for 1 of the 2 that had none.", "In 14 random cases with no spin in the narrower cells, VASP's r²SCAN+rVV10 gave the saddles' heights over their two ends within 0.008 eV of this program's on average (1.0% of their mean size), and 0.04 eV at worst."], "search": "The learned potential PET-MAD relaxed 32 starts. Another learned potential relaxed the lowest again, with more starts. DFT relaxed 5 of the proposed structures.", "reaction": "0.5 H2(g) → H*", "its_energy_eV": {"covered": {"rev-vdW-DF2": -1.21, "r²SCAN+rVV10": -1.23, "optB88-vdW": -1.22, "RPBE": -1.13, "range": "0.10 eV, 8% of their mean size (0.02 eV without RPBE)", "signs": "agree"}, "clean": {"rev-vdW-DF2": -0.15, "r²SCAN+rVV10": -0.18, "optB88-vdW": -0.14, "RPBE": 0.01}}, "rise_from_the_clean_face_eV": {"rev-vdW-DF2": -1.06, "r²SCAN+rVV10": -1.04, "optB88-vdW": -1.08, "RPBE": -1.14, "range": "0.10 eV, 9% of their mean size (0.04 eV without RPBE)", "signs": "agree"}, "in_rev-vdW-DF2": {"bonded": "H to 3 Ti", "bonded_on_the_clean_face": "H to 2 Al and 1 Ti", "bonds_to_the_slab_Å": {"H1–Ti(l)": [1.95, 1.97, 1.98]}, "bader_charge_e": "not given, as its basins were doubtful", "work_function_eV": {"the_layer_alone": 3.64, "with_it": 3.63}, "wavenumbers_cm-1": "959 982 1058", "structure_Å": "H1 0.00 0.00 3.32; Ti(l) 1.10 1.39 2.46; Ti(l) -1.24 -0.02 1.81; Ti(l) 1.14 -1.39 2.48"}, "doubts": ["Some of these results are doubtful; see the notes after them."], "notes_on_the_results": {"doubts": ["H* moves distant atoms of the slab or the layer by up to 0.86 Å, so its energy may include a change of the face itself.", "H* had the program's warning on its electronic state: changed order, unconfirmed state.", "The layer alone had the program's warning on its electronic state: changed order."]}, "run_times": ["a search for a fragment's layers with the learned potential PET-MAD (114 atoms): 2,484 s on 16 vCPUs (AMD EPYC).", "anneals by molecular dynamics, and relaxations with a learned potential, and not DFT (109 atoms): 107 s on one shared H100.", "relaxations with a learned potential, and not DFT, 2 runs (109 to 110 atoms): 1 to 5 s each on one shared H100.", "rev-vdW-DF2 relaxation of a slab in our DFT code, 8 runs (109 to 110 atoms): 251 to 926 s each on 16 vCPUs (AMD EPYC, Intel Xeon).", "rev-vdW-DF2 single point on a slab in our DFT code, with a search for lower electronic states, 3 runs (109 to 110 atoms): 29 to 535 s each on 16 vCPUs (AMD EPYC).", "a search for a fragment's poses with the learned potential PET-MAD (110 atoms): 110 s on 16 vCPUs (AMD EPYC).", "r²SCAN+rVV10 single point on a slab in our DFT code, with a search for lower electronic states, 2 runs (109 to 110 atoms): 260 to 265 s each on 16 vCPUs (AMD EPYC).", "optB88-vdW single point on a slab in our DFT code, with a search for lower electronic states, 2 runs (109 to 110 atoms): 64 to 81 s each on 16 vCPUs (AMD EPYC).", "RPBE single point on a slab in our DFT code, with a search for lower electronic states, 2 runs (109 to 110 atoms): 63 to 84 s each on 16 vCPUs (AMD EPYC, Intel Xeon).", "r²SCAN+rVV10 single point on a slab in our DFT code, with a search for lower electronic states, 2 runs (109 to 110 atoms): 2,140 to 2,200 s each on 32 vCPUs (AMD EPYC, Intel Xeon).", "rev-vdW-DF2 force constants of an adsorbate by finite differences in our DFT code (110 atoms): 209 s on 16 vCPUs (Intel Xeon)."]}